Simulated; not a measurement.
{"formula": "BiMnFeCmO6", "space_group": "P2_1", "property": "magnetic ordering temperature, exchange couplings and magnons", "method": {"name": "r²SCAN+U (U = 1.7 eV on Mn and 2.5 eV on Fe) fit to collinear orders' energies, with a classical Monte Carlo", "program": "The DFT code and UppASD 6.0.2", "known_error": "On oxides and fluorides with a U it was mostly too low, and came within a quarter of the measured ordering temperature for 7 of 9 in our first test but only 1 of 11 in a second, where it gave 0.1 to 2 times the measured one, and it was far too high for a ferromagnetic iodide."}, "notes": ["The couplings are from the energies of collinear orders, with the relaxed crystal held. 25 runs were made, in cells of up to 40 atoms. The k-meshes have 45 to 90 points.", "The Curie–Weiss temperature is much rougher than an ordering temperature, and can have the wrong sign where couplings compete.", "With a U the couplings and magnons may still be too strong. Classical spins order too low, which can hide that in the temperature.", "The remaining notes are on the crystal's structure and ground state.", "Nearly all the compounds of Cm from which the hull is built are copies of like elements' compounds, so a missing competing phase is likelier than usual.", "In our tests on oxides, the gap in r²SCAN with a U missed measured ones by 0.5 eV on average, and was about as often too wide as too narrow.", "r²SCAN+U can choose the wrong magnetic order, or give one to a crystal that really has none."], "caution": "Some of these results are doubtful; see the notes after them.", "structure": {"cell": {"a": 5.345, "b": 5.657, "c": 7.792, "beta": 89.55}, "sites": [["Bi", "2a", 0.2395, 0, -0.0045], ["Mn", "2a", 0.2513, 0.4509, 0.2534], ["Fe", "2a", 0.2497, 0.4512, 0.7507], ["Cm", "2a", 0.2659, 0.8919, 0.4988], ["O", "2a", 0.0479, 0.7655, 0.7868], ["O", "2a", 0.0678, 0.7375, 0.2045], ["O", "2a", 0.1596, 0.4807, 0.4888], ["O", "2a", 0.3464, 0.4193, 0.0141], ["O", "2a", 0.442, 0.1717, 0.3048], ["O", "2a", 0.4571, 0.1443, 0.7049]], "relaxed_in": "r²SCAN+U (U = 1.7 eV on Mn and 2.5 eV on Fe)", "starting_structure": "a guess, made by putting other elements into another crystal's structure, with its cell estimated from like compounds, by learned potentials and a fit to DFT's volumes"}, "values": {"curie_temperature_K": null}, "ground_state": {"method": "r²SCAN+U", "program": "dft", "energy_above_hull_meV_per_atom": 69, "magnetic_order": "ferrimagnetic"}, "notes_on_the_results": {"notes": ["Because of the f moments of Cm, none of the figures below is given as a value.", "They are fitted to E = −Σ J e·e over pairs of unit vectors, so a positive J favours parallel spins. There are 16 couplings, out to 4.0 Å, which take in those of longer bonds. Of the couplings, 2 are too small to tell from none, and taken as none. The fit misses the energies by 0.34 meV per spin, where those energies span 46 meV per spin. The spins are Mn 3.0, Fe 4.0 and Cm 7.0 μB, by the orders' net moments. Spin–orbit coupling is left out, and the functional describes the f moments of Cm badly, so what follows may be far from the truth.", "The chief couplings in meV, each with the first atom's number of such neighbours and how their spins lie: Mn–Cm −4.5 (1 at 3.14 Å, opposed), −3.8 (1 at 3.25 Å, opposed); Fe–Cm −8.2 (1 at 3.17 Å, opposed), −1.4 (1 at 3.24 Å, opposed), +0.9 (1 at 3.40 Å, opposed), −0.9 (1 at 3.72 Å, opposed); Cm–Cm −3.0 (2 at 3.78 Å, parallel), −0.8 (2 at 4.01 Å, parallel); Mn–Fe +13.2 (1 at 3.89 Å, parallel), +12.0 (1 at 3.89 Å, parallel), +10.5 (1 at 3.89 Å, parallel), +10.4 (1 at 3.89 Å, parallel), +8.9 (1 at 3.89 Å, parallel), +3.6 (1 at 3.92 Å, parallel).", "All of one atom's couplings add up to: Mn +67.0, Fe +68.4, Cm +10.3 meV. In such a sum each counts as positive where it favours this order. In the model, parallel spins lie 12 meV per spin above this order, with the structure held.", "In the model this order is stable against every small turn, so no spiral, canting or other order lies lower.", "In a classical Monte Carlo (UppASD) it orders at 160 K, against 236 K in mean field. The Curie–Weiss temperature is +7.7 K for these classical spins.", "Magnons, by UppASD's linear spin-wave theory without anisotropy: their band is 74 meV wide, and a softer mode lies below the long waves, so no speed is given for them.", "With the same couplings, quantum spins that all had one S would have mean-field and Curie–Weiss temperatures (S + 1)/S times as large as these classical ones. But the model's moments differ in size, and if the real spins do too, no such factor holds."]}, "run_times": {"this_property": ["r²SCAN+U single point, 25 runs (spin-polarised): from 67 s (20 atoms, 90 k-points) to 14 min (40 atoms, 54 k-points) on 16 vCPUs, summing to 2.3 h.", "UppASD, classical Heisenberg Monte Carlo temperature scan with the model's ground state and spin waves (6 spins and 28 couplings per cell, supercells of some thousands of spins): 24 s on 16 vCPUs (AMD EPYC).", "Together these used 36 vCPU-hours."]}}